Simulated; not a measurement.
{"formula": "C11H14Cl3NO3", "space_group": "P2_1", "property": "orbital make-up of the electronic states", "method": {"name": "r²SCAN+rVV10, with Löwdin's projections of the states", "program": "our DFT code", "known_error": "In our tests on 61 crystals, our DFT code and VASP agreed within 0.05 eV on a centre and 1 point on a share nine times in ten, but another choice of orbitals often changes a share by 10 to 60% of itself, and typically moves a centre by 0.1 eV, or by 0.3 for an early metal's d and 0.7 for a metal's p."}, "notes": ["Our DFT code projects the states on free atoms' orbitals, made orthogonal by Löwdin's method, and our own script averages over energy, so counts and shares are approximate.", "A shell's centre is the mean energy of the middle 80% of its filled states, over all its element's atoms, and its marks are the means around their 10% and 90% points. Its count includes its share of the bonds, so a formally empty shell has one too.", "What a shell has below the lowest energy that is counted, as in the 2s bands of N, O and F, is left out, so its count can be short.", "Energies are from the valence-band top, and states are counted down to −12 eV. A shell may have gaps between its marks, so its centre is a mean and needn't be a level. Weight in a distant band can pull a mark far out, and the centre too.", "The shares of the highest filled and the lowest empty state are means over any states that are degenerate with them. Those within 0.3 eV can differ, since a flatter band nearby can outweigh that state.", "The rest of the states lies in shells that aren't named, such as most elements' outer s, or in no orbital, as between the atoms.", "The remaining notes are on the crystal's structure and ground state.", "In a crystal of molecules, the gap in r²SCAN+rVV10 was typically 35 to 45% narrower than by G₀W₀ in our tests."], "values": {"filled_shells": {"C 2p": {"electrons_per_atom": 2.7, "centre_eV": -4.23, "lower_mark_eV": -8.4, "upper_mark_eV": -0.5}, "H 1s": {"electrons_per_atom": 0.6, "centre_eV": -5.12, "lower_mark_eV": -9.1, "upper_mark_eV": -2.2}, "O 2p": {"electrons_per_atom": 4.7, "centre_eV": -2.84, "lower_mark_eV": -7.2, "upper_mark_eV": -0.4}, "N 2p": {"electrons_per_atom": 4.0, "centre_eV": -6.6, "lower_mark_eV": -8.8, "upper_mark_eV": -2.9}, "Cl 3p": {"electrons_per_atom": 5.0, "centre_eV": -2.53, "lower_mark_eV": -6.3, "upper_mark_eV": -1.1}}, "shares_within_0.3_eV_of_the_valence_band_top_percent": {"C 2p": 69, "O 2p": 23, "Cl 3p": 5, "N 2p": 2, "the rest": 1}, "shares_within_0.3_eV_of_the_conduction_band_bottom_percent": {"Cl 3p": 37, "C 2p": 19, "O 2p": 4, "H 1s": 1, "the rest": 38}, "shares_of_the_highest_filled_state_percent": {"C 2p": 77, "O 2p": 16, "Cl 3p": 3, "N 2p": 3, "the rest": 1}, "shares_of_the_lowest_empty_state_percent": {"Cl 3p": 35, "C 2p": 20, "O 2p": 6, "H 1s": 1, "the rest": 38}}, "structure": {"cell": {"a": 8.826, "b": 6.64, "c": 12.205, "beta": 101.98}, "sites": [["C", "2a", 0.0253, 0, 0.3497], ["C", "2a", 0.0515, 0.8131, 0.3048], ["C", "2a", 0.0554, 0.2372, 0.8], ["C", "2a", 0.1246, 0.0729, 0.4453], ["C", "2a", 0.1326, 0.0369, 0.7863], ["C", "2a", 0.1802, 0.7004, 0.3566], ["C", "2a", 0.2539, 0.961, 0.4951], ["C", "2a", 0.2489, 0.2101, 0.1417], ["C", "2a", 0.282, 0.7755, 0.4501], ["C", "2a", 0.3697, 0.1344, 0.2446], ["C", "2a", 0.4963, 0, 0.2117], ["H", "2a", 0.0431, 0.1825, 0.9679], ["H", "2a", 0.0741, 0.5885, 0.6902], ["H", "2a", 0.0458, 0.9192, 0.761], ["H", "2a", 0.0937, 0.8468, 0.1006], ["H", "2a", 0.1012, 0.2178, 0.4796], ["H", "2a", 0.1108, 0.597, 0.1232], ["H", "2a", 0.1437, 0.3514, 0.8292], ["H", "2a", 0.2035, 0.5548, 0.323], ["H", "2a", 0.202, 0.0483, 0.7225], ["H", "2a", 0.2085, -0.0077, 0.865], ["H", "2a", 0.3343, 1.0173, 0.5681], ["H", "2a", 0.3108, 0.0394, 0.2959], ["H", "2a", 0.384, 0.6906, 0.4881], ["H", "2a", 0.4123, 0.4131, 0.2563], ["O", "2a", 0.1604, 0.0844, 0.0837], ["O", "2a", 0.2474, 0.396, 0.1263], ["O", "2a", 0.4389, 0.2986, 0.3067], ["N", "2a", 0.033, 0.7152, 0.1081], ["Cl", "2a", 0.3637, 0.4399, 0.6642], ["Cl", "2a", 0.4204, 0.7683, 0.1517], ["Cl", "2a", 0.4109, 0.63, 0.884]], "relaxed_in": "r²SCAN+rVV10", "starting_structure": "a measured one from the Crystallography Open Database"}, "ground_state": {"method": "r²SCAN+rVV10", "program": "our DFT code", "energy_above_hull_meV_per_atom": 234, "magnetic_order": "none"}, "notes_on_the_results": {"notes": ["The remaining notes are on the crystal's structure and ground state.", "Its volume ends 6% smaller than in the measured structure from which it began. The calculation leaves out thermal and zero-point expansion."]}, "run_times": {"this_property": ["Our DFT code, r²SCAN+rVV10 single point with density of states (64 atoms, 36 k-points, 315-point k-mesh for the density of states): 3.4 min on 16 vCPUs (AMD EPYC)."]}}